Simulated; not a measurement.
{"formula": "Cs3RbF4", "space_group": "I4/mmm", "property": "refractive index and optical absorption", "method": {"name": "r²SCAN by independent particles, moved to HSE06's gap, without excitons, local fields, phonons or spin–orbit coupling", "program": "dft", "known_error": "In our tests on 54 crystals with direct gaps over 1.2 eV, it missed the refractive index measured below the gap by 3% on average, while Abbe numbers were about a quarter too high, and absorption near the edge was often only half the measured."}, "notes": ["The onsets rest on HSE06's gap, which is too narrow in such halides, and leave out excitons, which lower a real edge and so take back part of that error. In our tests on five, that gap lay from 1.5 eV under the measured edge of absorption to 0.3 above it.", "The remaining notes are on the crystal's structure and ground state.", "The gap of a halide in r²SCAN is typically 25 to 35% too narrow, by our tests."], "structure": {"cell": {"a": 5.93, "c": 11.863}, "sites": [["Cs", "2a", 0, 0, 0], ["Cs", "4d", 0, 0.5, 0.25], ["Rb", "2b", 0, 0, 0.5], ["F", "4c", 0, 0.5, 0], ["F", "4e", 0, 0, 0.2621]], "relaxed_in": "r²SCAN", "starting_structure": "a calculated one from the Alexandria database"}, "values": {"refractive_index_at_long_wavelengths": 1.5, "electronic_permittivity": 2.25, "refractive_index_at_589_nm": 1.51, "birefringence_at_long_wavelengths": 0.0, "birefringence_at_589_nm": 0.001, "abbe_number": 78, "onset_of_direct_absorption_at_1_per_μm_eV": 7.59, "onset_above_band_gap_eV": 0.37, "onset_of_direct_absorption_at_10_per_μm_eV": 8.37, "direct_absorption_at_589_nm_per_μm": 0, "efficiency_of_an_ideal_solar_cell_0.5_μm_thick_by_direct_absorption_percent": 0.0}, "ground_state": {"method": "r²SCAN", "program": "dft", "energy_above_hull_meV_per_atom": 8, "magnetic_order": "none"}, "notes_on_the_results": {"notes": ["Every transition is moved up by 1.15 eV, which makes the least direct gap 7.26 eV, as in HSE06. The band gap in HSE06 is 7.21 eV, and without phonons nothing is absorbed between the two.", "The transition across r²SCAN's least direct gap, at Γ, is weak: its Kane energy 2|p|²/m is 0.15 eV, as a mean over polarisations (0.00 across c and 0.44 along c). That is summed over the 3 transitions within about 0.03 eV of the lowest. The first transition at that point whose mean Kane energy is 1 eV or more lies 0.24 eV higher.", "Direct absorption that is under 1 per μm, but can still matter in a thick piece, begins at the least direct gap of 7.26 eV.", "Some polarisation reaches 1 per μm at 7.56 eV, and at 7.64 eV all of them do, a spread of 0.08 eV. By axis, it is first reached at 7.56 eV across c and 7.64 eV along c.", "Up to 14 eV, the mean ε₂, smoothed by 0.1 eV, has peaks of 1.6 at 10.9 eV and 1.7 at 11.8 eV."]}, "run_times": {"this_property": ["HSE06 single point with band energies (8 atoms, 32 k-points, bands at 4 k-points): 10 s on 16 vCPUs (Intel Xeon).", "r²SCAN single point with independent-particle optics (8 atoms, 75 k-points, 74 bands, k·p interpolation between the k-points): 33 s on 4 vCPUs (Intel Xeon).", "r²SCAN single point with independent-particle optics (8 atoms, 75 k-points, 1 k-point for the optics, 25 empty bands): 12 s on 4 vCPUs (Intel Xeon).", "Together these used 5.7 vCPU-minutes."]}}